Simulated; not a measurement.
{"formula": "Y2NiAlO6", "space_group": "P2_1/c", "property": "electric field gradients and quadrupole couplings", "method": {"name": "r²SCAN+U (U = 2.4 eV on Ni)", "program": "our DFT code", "known_error": "In our tests on 74 crystals, none a known magnet or with a U, 83 quadrupole couplings lay typically 10% from the measured ones, but small ones can be far off, and in four salts with nearly degenerate d orbitals Fe's Mössbauer splittings were mostly 1.6 to 3 times too large."}, "notes": ["The gradients are for atoms at rest. Vzz is the tensor's principal value of largest size. A coupling is the size of eQVzz/h, for the isotope's tabulated quadrupole moment Q (Stone, IAEA, INDC(NDS)-0833, 2021). A site's number counts its element's sites in the structure's order.", "The gradient at Ni is less sure than the known error says. In our repeats of gradients over 0.3 × 10²¹ V/m² that passed our other checks, our DFT code's and VASP's sizes differed by over a quarter at 17 of 48 sites of Ni and 12 of 44 of Ir, against 4% of all others.", "The gradients are those of the magnetic state, whose order, uneven filling of the orbitals or slight distortion can give a site a gradient or an asymmetry that the structure's symmetry forbids. Where it makes a site's atoms differ, the largest is given. An NQR line leaves out the hyperfine field of that order, which would split it.", "The remaining notes are on the crystal's structure and ground state.", "In our tests on oxides, the gap in r²SCAN with a U missed measured ones by 0.5 eV on average, and was about as often too wide as too narrow.", "r²SCAN+U can choose the wrong magnetic order, or give one to a crystal that really has none."], "caution": "The crystal's structure or ground state is in some doubt; see the notes after the results.", "structure": {"cell": {"a": 5.183, "b": 5.545, "c": 8.946, "beta": 125.41}, "sites": [["Y", "4e", 0.2316, 0.0727, 0.7492], ["Ni", "2a", 0, 0, 0], ["Al", "2d", 0.5, 0, 0.5], ["O", "4e", 0.1615, 0.1825, 0.452], ["O", "4e", 0.2569, 0.6974, 0.4528], ["O", "4e", 0.3445, 0.0248, 0.2491]], "relaxed_in": "r²SCAN+U (U = 2.4 eV on Ni)", "starting_structure": "a calculated one from the Alexandria database"}, "values": {"sites": {"Y": {"Vzz_1e21_V_per_m2": -6.03, "asymmetry": 0.43}, "Ni": {"Vzz_1e21_V_per_m2": -6.57, "asymmetry": 0.02, "isotope": "61Ni", "quadrupole_coupling_size_MHz": 25.7, "highest_NQR_line_MHz": 12.9}, "Al": {"Vzz_1e21_V_per_m2": -2.6, "asymmetry": 0.78, "Vzz_axis": "towards a neighbouring O", "isotope": "27Al", "quadrupole_coupling_size_MHz": 9.22, "highest_NQR_line_MHz": 2.53}, "O1": {"Vzz_1e21_V_per_m2": 3.82, "asymmetry": 0.58, "isotope": "17O", "quadrupole_coupling_size_MHz": 2.37, "highest_NQR_line_MHz": 0.671}, "O2": {"Vzz_1e21_V_per_m2": 8.61, "asymmetry": 0.13, "isotope": "17O", "quadrupole_coupling_size_MHz": 5.33, "highest_NQR_line_MHz": 1.59}, "O3": {"Vzz_1e21_V_per_m2": 9.11, "asymmetry": 0.1, "isotope": "17O", "quadrupole_coupling_size_MHz": 5.64, "highest_NQR_line_MHz": 1.69}}}, "ground_state": {"method": "r²SCAN+U", "program": "our DFT code", "energy_above_hull_meV_per_atom": 32, "magnetic_order": "ferromagnetic", "kind_of_order_is_decided_in_this_method": false}, "notes_on_the_results": {"notes": ["By Löwdin's projections, Al's p orbital along the axis of Vzz holds 0.47 electrons, and the two across it 0.45 each on average. These counts move charge from anions to cations, so they compare only between sites with like neighbours, and to about 0.03 electron. In our tests an imbalance of under 0.2 electron followed the gradient poorly.", "The remaining notes are on the crystal's structure and ground state.", "The magnetic order is undecided, since the lowest states are too close to rank with confidence.", "The gap depends on the order: in r²SCAN+U and on the same k-points, another state, with opposed spins and no net moment, has a gap that is 0.19 eV wider.", "The electrons with a U may settle in several states, and this is the lowest that a search found in this cell."]}, "run_times": {"this_property": ["Our DFT code, r²SCAN+U single point with electric field gradients (20 atoms, 192 k-points, spin-polarised): 49 s on 16 vCPUs (AMD EPYC).", "Our DFT code, r²SCAN+U single point (20 atoms, 192 k-points, spin-polarised): 56 s on 16 vCPUs (AMD EPYC).", "Together these used 28 vCPU-minutes."]}}